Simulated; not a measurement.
{"formula": "CoPt", "space_group": "P4/mmm", "property": "dilute substitutional solute", "of": {"solute": "Al"}, "method": {"name": "r²SCAN supercell, relaxed in a fixed cell and corrected for its strain", "program": "dft", "known_error": "In pure non-magnetic metals, plain r²SCAN missed 22 measured heats of solution by 0.13 eV on average and up to 0.5, 32 changes of volume by 0.6 Å³ and up to 3.8, with transition metals' the worst, and 18 bindings with a vacancy by 0.07 eV and up to 0.2, and all three heats at saturation were 0.3 to 0.7 eV too high; no compound was checked; no magnet was checked in this functional."}, "notes": ["One atom of Al took the place of one of Co or Pt in a ferromagnetic supercell of 64 atoms that repeats every 10.6 Å, and the atoms were relaxed in the fixed cell. Each of two unlike sites was calculated.", "No site between the atoms was calculated. Each relaxation kept its starting symmetry, so a lower form with less would have been missed. Zero-point motion and the entropy of vibrations are left out.", "The values leave out spin–orbit coupling.", "The remaining notes are on the crystal's structure and ground state.", "r²SCAN puts the magnetic metals Cr, Fe and Co too low in energy beside many of their compounds, so one that has been made can seem unstable, most of all where that element is among its competing phases.", "r²SCAN can give a metal moments that are too large, or that the real one lacks, and can choose the wrong order."], "structure": {"cell": {"a": 2.675, "c": 3.732}, "sites": [["Co", "1a", 0, 0, 0], ["Pt", "1d", 0.5, 0.5, 0.5]], "relaxed_in": "r²SCAN", "starting_structure": "a measured one from the Crystallography Open Database"}, "values": {"replaces": "Co", "heat_of_solution_from_its_element_eV": -2.12, "chemical_potential_of_the_replaced_atom_for_that_heat_from_its_element_eV": -0.1, "heat_of_solution_at_saturation_eV": 0.28, "change_of_volume_Å3_per_solute_atom": 3.2}, "ground_state": {"method": "r²SCAN", "program": "dft", "energy_above_hull_meV_per_atom": 2, "magnetic_order": "ferromagnetic"}, "notes_on_the_results": {"notes": ["Its heat of solution on Co is −2.12 eV, counted from fcc Al (space group Fm-3m), so dissolving it gives off heat. That is for the growth of the host that favours the solute most, with a chemical potential, counted from the element at 0 K, of −0.10 eV for Co, in equilibrium with solid CoPt₂ from Alexandria. It would be −0.90 eV on Pt, in the growth that favours each. At saturation the heat on Co is 0.28 eV, with chemical potentials, counted from the elements at 0 K, of −2.40 eV for Al and −0.10 eV for Co, in equilibrium with solid Co₃Pt from the Materials Project and solid Pt₃Al from the Materials Project. The higher that is, the less dissolves.", "Relaxing moves the nearest atoms: 8 Pt by 0.03 Å inwards on average; 4 Co by 0.11 Å outwards on average. By the cell's stress and the host's bulk modulus, each atom of Al would swell the crystal by 3.2 Å³, or 24% of a mean atom's volume. The Al has next to no moment. It changes the crystal's net moment by −2.85 μB."]}, "run_times": {"this_property": ["Choice of a supercell: 5 s on 16 vCPUs (Intel Xeon).", "r²SCAN single point, 3 runs (2 atoms, 6,144 k-points, spin-polarised): 11 to 41 s each on 4 vCPUs, summing to 93 s.", "r²SCAN single point, 2 runs (64 atoms, 192 k-points, spin-polarised): 4.4 to 5.7 min each on 16 vCPUs (AMD EPYC).", "r²SCAN relaxation in a fixed cell, 4 runs (64 atoms, 16 k-points, spin-polarised): from 86 s to 2.4 min (both of those: 4 steps) on 16 vCPUs, summing to 7.7 min.", "Together these used 4.8 vCPU-hours.", "Its runs, timed or not, include those on the perfect crystal, but not any shared ones behind its elements' energies and its competing phases."]}}